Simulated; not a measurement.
{"material": "amorphous SiO₂/largely crystalline HfO₂ with an oxide layer of 50% Dy and 50% Gd", "family": "dipole layers between amorphous silica and largely crystalline hafnia", "design": {"dopant": "Dy", "codopant": "Gd", "share": 50}, "added_cations_1e14_per_cm2": {"Dy": 3.63, "Gd": 3.63}, "method": "Learned potentials made this structure. NEP89 quenched the two films, and PET-MAD relaxed them, and then, with every mass set to 25 u, melted the middle of the stack at 5000 K, held it at 3200 K for 4.5 ps, cooled it to 1400 K in 9 ps and then to 100 K, and relaxed it. r²SCAN in VASP at 420 eV (PAW, Γ point, dipole correction) then relaxed it for up to 12 steps, towards 0.12 eV/Å. Atoms tagged 0 stayed where the potentials put them, and those tagged 2 moved as one body. A threshold shift is the vacuum step of a blank, which is the same stack with a layer of HfO₂, less this stack's. The learned potential is poor for open 4f shells, so it melted Y in place of Dy, and only the DFT relaxation tells the two apart. There Dy is trivalent, with its 4f electrons held in the core, so their levels are left out of the gap. The learned potential is poor for open 4f shells, so it melted Y in place of Gd, and only the DFT relaxation tells the two apart. There Gd is trivalent, with its 4f electrons held in the core, so their levels are left out of the gap. Our DFT code has no PAW file of Eu, Gd or Yb with 4f in the core, so VASP calculated these cells. The undoped ones are our DFT code's.", "check_against_measurements": "This method missed its check: for six elements, differences between mean shifts were 0.32 V off, where 0.25 was allowed and predicting no change gives 0.44. That supports a large change's direction, and not its size. The other quantities are unchecked. Measured with Dy alone, in other stacks: about −0.25 V from a 1 nm cap, of which an unknown share reached the interface (Van Elshocht et al., Journal of Vacuum Science and Technology B 27, 209, 2009). Measured with Gd alone, in other stacks: about −0.35 V from a cap of unknown dose, though +0.11 V without the gate's silicon overlayer (Caraveo-Frescas et al., Applied Physics Letters, 2012).", "limits": "There is no silicon channel, gate metal or fixed charge, and the layer was put at the interface by hand. The potentials have no explicit long-range electrostatics. PET-MAD's energies favour large dipoles more than r²SCAN's do, so it probably exaggerates differences between layers. The slab's free faces can set its gap. The melt's height is fixed by an assumed volume for each oxide, which the added thickness mostly repeats.", "note": "This is one small glass. Its step scatters from glass to glass by 0.6 to 1.2 V, depending on the layer, so only the mean of many is a prediction. A state's shares are of its weight inside VASP's PAW spheres, and another division would give other shares.", "caution": "Some of these results are doubtful; see the notes after them.", "zero_of_the_shifts": "The blank only adds HfO₂ to HfO₂, which should shift nothing, yet its vacuum step lies 0.26 ± 0.05 V from that of the stack with no layer, for an unknown cause. So the zero of these shifts is unsure by about that much, and those from the blank were mostly more negative than the measured ones.", "threshold_shift_of_all_cells_V": {"mean": -0.397, "standard_error": 0.07, "cells": 128, "mean_from_the_stack_with_no_layer": -0.133}, "r2SCAN": {"vacuum_step_hafnia_less_silica_eV": -0.41, "slab_gap_eV": 4.349, "highest_filled_state_shares": {"O": 0.91, "Si": 0.0, "Hf": 0.07, "Gd": 0.02, "Dy": 0.01}, "lowest_empty_state_shares": {"O": 0.35, "Si": 0.11, "Hf": 0.08, "Gd": 0.14, "Dy": 0.32}, "threshold_shift_V": -0.364, "largest_force_left_eV_per_angstrom": 0.161, "dopants": {"Dy": {"effective_coordination_number": 5.59, "oxygen_bond_angstrom": 2.29, "share_of_its_oxygens_on_Si": 0.67, "share_of_its_oxygens_on_Hf": 0.38}, "Gd": {"effective_coordination_number": 5.08, "oxygen_bond_angstrom": 2.267, "share_of_its_oxygens_on_Si": 0.65, "share_of_its_oxygens_on_Hf": 0.35}}, "Si_O_Si_bridges": 40, "oxygens_on_one_Si": 16, "O_O_bonds": 0}, "structure_from_the_learned_potentials": {"cell_angstrom": [10.5, 10.5, 29.0], "elements": "O O O O O O Si O O O O Si O Si O O O O O O Si Si O O O Si O O Si Si O O Si O O O Si Si O O O Si O Si O Si O O O O O Si Si Si O O Si Si O Si O Si O Si O O O Si O O O Si O O O Hf O O O Hf Hf Hf O O O Hf Hf O O O O O O O O O O O Hf O O Hf O Hf O Hf O O Hf Hf O O Hf O O Hf Hf Hf O O O O O Hf Hf Hf O O O O O O Hf O O O Hf Hf O O Hf Hf O O O O O O O Gd O Gd Dy O O Dy O Gd Dy O O O Gd Dy", "tags": "10001101011011010100010001101011110100110100101110011000110110110010001012112222121121221212222111111221211221212112211222212111121221121112221211111111111111111111", "positions_angstrom": [[0.47, 5.561, 12.899], [0.661, 9.747, 8.223], [6.392, 0.08, 5.958], [7.056, 6.276, 7.848], [0.419, 0.79, 13.012], [6.757, 4.017, 9.655], [3.548, 4.322, 8.47], [2.882, 1.147, 12.069], [1.014, 5.761, 5.6], [1.631, 9.211, 10.687], [7.186, 8.487, 16.435], [2.032, 4.522, 5.899], [2.988, 7.277, 11.669], [6.706, 10.033, 9.858], [0.21, 8.219, 6.105], [8.692, 2.218, 9.55], [8.786, 9.761, 6.948], [3.739, 5.449, 9.651], [6.623, 9.384, 8.372], [3.448, 2.837, 9.117], [7.683, 5.137, 8.779], [3.445, 9.026, 15.014], [4.848, 4.446, 7.501], [6.923, 8.059, 6.023], [3.56, 4.6, 5.247], [10.258, 6.222, 9.592], [5.237, 5.974, 11.854], [0.083, 6.417, 8.011], [1.464, 10.299, 9.525], [8.781, 2.547, 7.972], [8.201, 9.59, 10.381], [2.858, 4.712, 11.967], [0.458, 8.36, 15.764], [2.908, 2.794, 14.76], [0.452, 0.403, 5.845], [0.852, 3.088, 11.926], [10.4, 6.648, 6.401], [6.131, 1.59, 6.525], [0.856, 5.298, 10.33], [7.524, 7.198, 11.414], [1.228, 3.154, 5.45], [1.24, 4.628, 11.804], [7.602, 1.926, 7.085], [0.953, 1.858, 6.411], [10.053, 7.59, 10.508], [5.069, 4.354, 5.894], [8.779, 5.635, 9.82], [5.615, 9.362, 10.778], [7.33, 2.593, 11.854], [2.431, 1.623, 7.02], [10.278, 2.245, 7.465], [1.274, 1.504, 11.854], [7.256, 2.541, 10.251], [3.51, 1.493, 8.213], [5.62, 2.829, 5.574], [5.017, 1.381, 7.679], [6.66, 6.378, 12.517], [7.229, 3.346, 13.277], [8.871, 6.285, 5.915], [3.726, 5.889, 11.247], [0.896, 1.12, 10.275], [7.275, 6.494, 6.256], [7.344, 4.957, 12.989], [8.699, 8.296, 11.199], [2.263, 4.556, 7.511], [8.531, 4.134, 7.84], [6.448, 1.163, 9.921], [10.399, 9.663, 6.778], [6.222, 5.468, 5.501], [3.064, 0.186, 9.022], [9.319, 8.73, 12.615], [7.186, 9.444, 6.837], [3.619, 10.434, 15.87], [4.071, 10.293, 23.741], [2.884, 9.692, 18.864], [9.374, 8.069, 19.66], [9.307, 2.647, 21.739], [7.567, 7.853, 23.695], [7.573, 10.296, 23.743], [5.818, 3.894, 23.323], [5.921, 2.677, 19.567], [7.57, 1.236, 22.218], [8.536, 1.601, 17.725], [5.468, 9.449, 18.301], [4.069, 2.6, 23.69], [7.263, 10.289, 17.503], [4.073, 6.481, 22.217], [9.32, 0.117, 21.929], [7.818, 5.029, 16.258], [4.068, 5.044, 23.748], [0.397, 9.241, 19.83], [2.313, 2.64, 21.738], [0.573, 5.04, 23.753], [9.315, 7.894, 21.737], [5.822, 0.118, 21.926], [7.473, 1.38, 20.114], [8.51, 3.052, 14.245], [7.61, 3.888, 19.963], [2.429, 2.663, 19.594], [7.559, 6.72, 20.106], [9.63, 4.237, 18.465], [5.823, 9.146, 23.315], [5.816, 2.644, 21.735], [4.003, 5.437, 18.474], [7.568, 5.045, 23.753], [9.159, 2.503, 19.479], [6.202, 3.888, 17.944], [0.563, 2.598, 23.693], [9.317, 3.895, 23.327], [5.959, 7.971, 19.58], [5.822, 5.365, 21.933], [4.128, 1.4, 19.924], [7.57, 6.484, 22.223], [4.179, 7.031, 20.093], [7.819, 9.21, 19.157], [2.324, 9.142, 23.316], [0.574, 6.478, 22.22], [3.982, 0.371, 17.868], [5.839, 1.359, 17.633], [2.329, 7.89, 21.731], [7.563, 2.602, 23.696], [4.077, 7.851, 23.689], [9.322, 5.368, 21.941], [2.072, 8.166, 19.663], [4.07, 1.232, 22.215], [0.572, 5.875, 18.061], [2.473, 6.7, 18.335], [1.825, 8.576, 14.756], [0.57, 1.875, 19.985], [0.579, 7.849, 23.687], [0.303, 3.016, 15.689], [2.322, 5.362, 21.93], [9.321, 9.147, 23.321], [2.728, 2.003, 17.658], [0.512, 6.633, 20.082], [0.571, 10.289, 23.746], [7.775, 5.252, 18.469], [2.191, 3.616, 16.345], [9.176, 6.735, 18.121], [2.318, 0.114, 21.927], [0.569, 1.23, 22.22], [2.319, 3.894, 23.323], [4.179, 3.935, 19.787], [5.823, 7.893, 21.731], [10.111, 9.743, 15.618], [6.688, 7.268, 13.872], [3.904, 4.842, 16.604], [10.042, 7.344, 14.823], [7.683, 0.474, 15.471], [3.667, 9.47, 11.433], [3.972, 9.572, 13.571], [9.777, 4.948, 14.938], [4.096, 1.424, 13.943], [1.915, 4.272, 18.512], [0.714, 7.946, 17.265], [0.854, 7.768, 12.637], [1.004, 5.353, 16.186], [9.918, 1.311, 14.858], [7.087, 2.773, 16.26], [5.861, 6.484, 18.166], [4.203, 7.803, 15.649], [5.954, 2.806, 14.133], [5.948, 6.679, 15.93], [8.205, 8.911, 14.622]]}, "structure_after_r2SCAN": {"cell_angstrom": [10.5, 10.5, 29.0], "elements": "O O O O O O Si O O O O Si O Si O O O O O O Si Si O O O Si O O Si Si O O Si O O O Si Si O O O Si O Si O Si O O O O O Si Si Si O O Si Si O Si O Si O Si O O O Si O O O Si O O O Hf O O O Hf Hf Hf O O O Hf Hf O O O O O O O O O O O Hf O O Hf O Hf O Hf O O Hf Hf O O Hf O O Hf Hf Hf O O O O O Hf Hf Hf O O O O O O Hf O O O Hf Hf O O Hf Hf O O O O O O O Gd O Gd Dy O O Dy O Gd Dy O O O Gd Dy", "tags": "10001101011011010100010001101011110100110100101110011000110110110010001012112222121121221212222111111221211221212112211222212111121221121112221211111111111111111111", "positions_angstrom": [[0.532, 5.733, 12.806], [0.661, 9.747, 8.223], [6.392, 0.08, 5.958], [7.056, 6.276, 7.848], [0.441, 0.871, 12.956], [6.742, 4.024, 9.63], [3.548, 4.322, 8.47], [2.896, 1.296, 11.952], [1.014, 5.761, 5.6], [1.563, 9.326, 10.734], [7.184, 8.705, 16.235], [2.032, 4.522, 5.899], [3.018, 7.374, 11.549], [6.764, 10.073, 9.838], [0.21, 8.219, 6.105], [8.698, 2.218, 9.542], [8.786, 9.761, 6.948], [3.753, 5.481, 9.603], [6.623, 9.384, 8.372], [3.448, 2.837, 9.117], [7.683, 5.137, 8.779], [3.468, 9.31, 14.901], [4.848, 4.446, 7.501], [6.923, 8.059, 6.023], [3.56, 4.6, 5.247], [10.269, 6.214, 9.578], [5.286, 6.089, 11.726], [0.083, 6.417, 8.011], [1.426, 10.361, 9.523], [8.781, 2.547, 7.972], [8.3, 9.699, 10.265], [2.91, 4.809, 11.934], [0.492, 8.624, 15.723], [3.012, 3.066, 14.512], [0.452, 0.403, 5.845], [0.866, 3.199, 11.92], [10.4, 6.648, 6.401], [6.131, 1.59, 6.525], [0.903, 5.31, 10.27], [7.567, 7.315, 11.201], [1.228, 3.154, 5.45], [1.291, 4.728, 11.768], [7.602, 1.926, 7.085], [0.953, 1.858, 6.411], [10.096, 7.633, 10.386], [5.069, 4.354, 5.894], [8.803, 5.596, 9.822], [5.732, 9.402, 10.819], [7.38, 2.621, 11.814], [2.431, 1.623, 7.02], [10.278, 2.245, 7.465], [1.281, 1.613, 11.801], [7.26, 2.559, 10.22], [3.51, 1.493, 8.213], [5.62, 2.829, 5.574], [5.017, 1.381, 7.679], [6.726, 6.521, 12.333], [7.313, 3.521, 13.146], [8.871, 6.285, 5.915], [3.758, 5.977, 11.179], [0.895, 1.23, 10.212], [7.275, 6.494, 6.256], [7.44, 5.104, 12.762], [8.779, 8.38, 11.06], [2.263, 4.556, 7.511], [8.531, 4.134, 7.84], [6.44, 1.192, 9.889], [10.399, 9.663, 6.778], [6.222, 5.468, 5.501], [3.064, 0.186, 9.022], [9.368, 8.783, 12.492], [7.186, 9.444, 6.837], [3.71, 10.751, 15.674], [4.181, 10.553, 23.419], [2.936, 9.936, 18.51], [9.508, 8.306, 19.336], [9.417, 2.906, 21.418], [7.677, 8.113, 23.374], [7.683, 10.556, 23.422], [5.928, 4.154, 23.002], [6.018, 2.927, 19.301], [7.68, 1.496, 21.897], [8.667, 1.873, 17.383], [5.565, 9.734, 18.101], [4.178, 2.86, 23.369], [7.334, 10.516, 17.26], [4.183, 6.74, 21.896], [9.43, 0.376, 21.608], [7.858, 5.23, 16.05], [4.177, 5.303, 23.427], [0.5, 9.489, 19.625], [2.423, 2.9, 21.417], [0.683, 5.3, 23.432], [9.425, 8.154, 21.416], [5.932, 0.377, 21.605], [7.585, 1.623, 19.786], [8.585, 3.252, 14.125], [7.724, 4.115, 19.659], [2.531, 2.915, 19.31], [7.692, 6.972, 19.804], [9.743, 4.47, 18.191], [5.932, 9.405, 22.994], [5.926, 2.904, 21.414], [4.127, 5.686, 18.273], [7.678, 5.305, 23.431], [9.269, 2.744, 19.174], [6.223, 4.169, 17.728], [0.673, 2.858, 23.372], [9.427, 4.155, 23.006], [6.091, 8.216, 19.296], [5.932, 5.624, 21.612], [4.223, 1.632, 19.642], [7.68, 6.743, 21.902], [4.311, 7.261, 19.795], [7.947, 9.434, 18.857], [2.434, 9.402, 22.994], [0.684, 6.737, 21.899], [4.099, 0.649, 17.666], [5.953, 1.623, 17.419], [2.439, 8.149, 21.41], [7.672, 2.862, 23.374], [4.187, 8.111, 23.367], [9.431, 5.628, 21.619], [2.148, 8.421, 19.337], [4.18, 1.491, 21.894], [0.682, 6.071, 17.844], [2.582, 6.896, 18.09], [1.834, 8.913, 14.714], [0.674, 2.131, 19.672], [0.688, 8.108, 23.366], [0.457, 3.283, 15.536], [2.431, 5.622, 21.609], [9.431, 9.407, 22.999], [2.909, 2.304, 17.383], [0.606, 6.88, 19.789], [0.681, 10.549, 23.425], [7.871, 5.498, 18.196], [2.343, 3.911, 16.101], [9.278, 6.934, 17.805], [2.428, 0.374, 21.606], [0.679, 1.49, 21.899], [2.429, 4.154, 23.002], [4.261, 4.164, 19.547], [5.932, 8.153, 21.41], [10.053, 9.948, 15.643], [6.752, 7.429, 13.669], [4.048, 5.163, 16.353], [10.139, 7.594, 14.744], [7.681, 0.668, 15.245], [3.711, 9.567, 11.326], [3.996, 9.768, 13.436], [9.851, 5.174, 14.816], [4.178, 1.653, 13.743], [2.02, 4.505, 18.252], [0.791, 8.224, 17.235], [0.912, 7.945, 12.622], [1.164, 5.641, 15.964], [9.967, 1.535, 14.835], [7.112, 3.016, 16.066], [5.97, 6.727, 17.925], [4.217, 8.086, 15.53], [6.006, 3.07, 14.0], [5.889, 6.804, 15.691], [8.232, 9.114, 14.47]]}, "notes_on_the_results": {"known_limit": "Where our DFT code holds a lanthanide's 4f shell in the core, it uses pslibrary's PAW files with an added f projector. That projector was set by agreement with VASP, so a repeat in VASP isn't wholly independent. "}, "run_times": ["melt and quench of 2 cells with the learned potential PET-MAD, 64 runs (164 atoms): 2,118 to 5,476 s each on 4 vCPUs (AMD EPYC, Intel Xeon).", "r²SCAN relaxation in VASP, 128 runs (164 atoms): 1,031 to 5,583 s each on 16 vCPUs (AMD EPYC, Intel Xeon).", "HSE06 single point in VASP, 4 runs (164 atoms): 1,487 to 2,239 s each on 16 vCPUs (AMD EPYC)."]}